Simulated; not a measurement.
{"formula": "RbLiUS3", "space_group": "Cmcm", "property": "altermagnetism and spin splitting", "method": {"name": "r²SCAN+rVV10", "program": "dft", "known_error": "Its classing of a given order agreed with a second analysis for all 137 antiferromagnets in our tests, so it is as sure as the calculated order and structure."}, "notes": ["These values belong to the calculated collinear order, which may well not be the real one, and another order would have others.", "In the calculated order, spins are opposed in all of the U–U pairs at 4.12 Å and in none at 5.27 Å. The real crystal's pattern can be another.", "The values leave out spin–orbit coupling.", "The remaining notes are on the crystal's structure and ground state.", "A partly filled 5f shell has several states in r²SCAN, and a calculation can end in one that is up to 0.1 eV per atom above the lowest, with another gap and another ranking of the magnetic orders.", "The moments on uranium are the spins alone, without the orbital moment, which opposes the spin and is usually as large or larger. The real moments on uranium, and their order, may be quite different, or they may vanish.", "r²SCAN puts the filled 5f levels of uranium too high and the empty ones too low, so the real gap may be much wider than r²SCAN's.", "With spin–orbit coupling a gap in r²SCAN+rVV10 is usually too narrow, so it needn't be nearer the real one than the gap without.", "r²SCAN+rVV10 can choose the wrong magnetic order, or give one to a crystal that really has none."], "caution": "The crystal's structure or ground state is in some doubt; see the notes after the results.", "structure": {"cell": {"a": 4.116, "b": 13.987, "c": 10.547}, "sites": [["Rb", "4c", 0, 0.2605, 0.25], ["Li", "4c", 0, 0.5387, 0.25], ["U", "4a", 0, 0, 0], ["S", "4c", 0, 0.9492, 0.25], ["S", "8f", 0, 0.3789, 0.5518]], "relaxed_in": "r²SCAN+rVV10", "starting_structure": "a calculated one from the Open Quantum Materials Database"}, "values": {"is_altermagnet": false, "largest_spin_moment_within_a_sphere_μB": 1.9}, "ground_state": {"method": "r²SCAN+rVV10", "program": "dft", "energy_above_hull_meV_per_atom": 0, "magnetic_order": "antiferromagnetic"}, "notes_on_the_results": {"notes": ["It isn't an altermagnet, since a translation takes one spin's atoms to the other's, which makes the two spins' bands the same at every k-point. Of the orders that were searched, the best altermagnet lies 16 meV per U higher. That compares the best order of each sort on the structure and k-points of the search's rougher runs, and so leaves out what each gains by relaxing.", "The remaining notes are on the crystal's structure and ground state.", "In its magnetic order, a distortion shifts atoms by up to 0.01 Å, which is averaged out in the structure that is given."]}}